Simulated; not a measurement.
{"property": "capture of carriers at a defect's level", "host": "rutile TiO₂", "formula": "TiO2", "space_group": "P4_2/mnm", "defect": "Ir on a site of Ti", "symbol": "Ir_Ti", "level": "(-1/-2)", "series": ["Capture at the levels of Ir_Ti in rutile TiO₂", "Capture at the (-1/-2) level of Ir_Ti in rutile TiO₂, alone and with a neighbouring defect", "Capture at the (-1/-2) level of defects on a site of Ti in rutile TiO₂", "Capture at the (-1/-2) level of Ir on a cation's site, in several hosts"], "method": "Every value is calculated by DFT, and not measured, in our plane-wave PAW DFT code. Each is under its method's name: the screened hybrid HSE06; DD-r²SCAN, which is r²SCAN with a share of 1/ε∞ = 0.143 of unscreened exact exchange; the middle-range hybrid HISS; or plain r²SCAN, whose gap is too narrow. The cell has 144 sites, on r²SCAN's lattice, with one mean-value k-point and smooth cutoffs centred on 510 eV (HSE06 and HISS) and 570 eV (DD-r²SCAN and r²SCAN). Each charge's start came from a search of many sites, shapes and spins in r²SCAN and HSE06. HSE06 relaxed those starts. To find two states that a downhill path joins, one charge's structure is then given the other charge and relaxed. Each method relaxed both states at those spins, and followed each along the line through the minima, with closed shells kept unpolarised. Lower electronic states were searched for at both minima's structures, and not at the other points. The points take a looser SCF tolerance than the default, which moved a test's energy by under 0.2 meV. Where the carrier leaves its orbital on the defect, the difference of the two curves is extended as a straight line. Levels have Kumagai and Oba's correction (Phys. Rev. B 89, 195205), and count from that method's own band edges. The ions beyond the cell are added, as a second vibration that a point charge displaces, to the relaxation energies, Huang–Rhys factors, light, barriers and cross-sections. Cross-sections follow Alkauskas, Yan and Van de Walle (Phys. Rev. B 90, 075202), on each method's anharmonic curves. All take HSE06's electron–phonon coupling with the bands within 26 meV of the edge, uncorrected for the cell's charge, and a point charge's Sommerfeld factor at HSE06's harmonic mean mass. That analysis is by our own code. There is no spin–orbit coupling, dispersion term, vibrational entropy or narrowing of the gap by vibrations.", "lab_check": {"result": "This kind missed most of the marks that were set before it was compared with measurements. Only its levels passed. The figures are HSE06's, mostly for Si, Ge and GaN, and no gate oxide or silicon nitride was checked.", "levels": "Passed in HSE06 and DD-r²SCAN, and missed in the other two. 55 of 57 were found, and missed by 0.13 eV on average (10% of the gap), and by up to 0.67. DD-r²SCAN's missed by 0.13, HISS's by 0.18 and r²SCAN's by 0.28. Differences within a host missed by 0.14 eV, which is 90% of their mean size, though those over 0.2 eV had the right sign in 93% of pairs. The only three in oxides (Ga₂O₃ and ZnO) were all about 0.4 eV too shallow (34 to 71% of their depth). HSE06's gaps of GaN and AlN are 8% too narrow, and the other hybrids' 5 to 16% too wide. Oxides' gaps may be further off.", "relaxation_energies": "Missed. 20 were too large by 0.17 eV on average (53% of the measured mean), as an offset and not a factor, and the other hybrids' were larger still. In GaN about 0.07 eV of that comes from how the measured ones are defined. Changes within a host were good to 28%, and those over 0.1 eV had the right sign in 96% of pairs. Ten phonon energies were 37% too low, largely as they leave out the ions beyond the cell.", "light": "Missed. All 16 energies were too low, by 0.45 eV on average (17%; DD-r²SCAN's missed by 12% and HISS's by 11%) and by up to 1.3 in ZnO, though changes over 0.2 eV within a host all had the right sign. Ten widths in GaN were within 11% on average, but their order was unreliable.", "cross_sections": "Missed badly. 30 of 44 got a value. The 16 that release under three times their relaxation energy were off by a median factor of 10, and by up to 10⁵. The other 14 were off by a median factor of about 6,000, and by up to 10¹⁰ or more, nearly all too low, as were all 7 at attractive centres.", "barriers": "Missed. The cross-sections' own had a value for only 11, which missed by 0.02 eV on average, or as much as their size. Of the 16 classical barriers on the curves, 8 were under 0.1 eV, and the rest were 0.12 to 2.3 eV. So a high barrier or a small cross-section here doesn't show that the real capture is slow."}, "known_error": "A random sample, of 69 levels of 25 defects, was repeated in HSE06 in a cell about twice as large, at one k-point. In gaps over 2 eV the levels moved by 0.3% of the gap on average, the relaxation energies by 1.5% of their mean and the barriers by 5% of theirs. In narrower gaps those were 1.3%, 7% and 27%, the last mostly in a few cases. Cross-sections typically moved under twofold, but at worst by over 10⁵ (in Ge). By the later, fuller set of those repeats, about one in nine distances between the minima, and one in seven Huang–Rhys factors, moved by 10% or more. Searching 26 crossings in all coordinates changed their barriers by about 20% of their mean, and lowered 5 by over 0.1 eV. In a small cell, VASP's HSE06 repeated 172 sums of the two relaxation energies to 0.3% of their mean in the wider gaps, and to 0.5% in the narrower. In one more it ended in another electronic state, and was 55% higher. A barrier that rests on an extended curve is rough. Searching 47 defects again, with three times the random moves, found a state that was over 0.1 eV lower at 5 of their 154 stable charges (3%), all in oxides.", "definitions": "Q is the mass-weighted distance along the straight line from the higher charge's minimum (x = 0) to the lower's (x = 1). A charge's relaxation energy is its energy at the other's structure above its own minimum. Its phonon energy is from the cell's curvature along Q about that minimum, and its Huang–Rhys factor counts the phonons in its relaxation. A barrier on the curves is the least classical energy at which the two states meet, with the carrier at its band's edge. Tunnelling or a crossing off the line can make a real activation energy far lower, and a repulsive centre's field adds to it. Marcus's is (released − λ)²/4λ, for the mean relaxation energy λ, where the two are within twofold. A capture is inverted if it releases more than the final charge's relaxation energy. Light's energies are vertical ones, between the level and that band's edge. They're given where they lie in the gap and both charges keep the carrier on the defect, and don't show that it glows. A width is at half height, for a Gaussian. It takes one vibration along the line for all those in the cell, and so is narrower than they would give wherever soft and stiff ones both take part. A cross-section is for direct capture by many phonons alone, into one final structure, and is the coefficient over √(3kT/m), with the density-of-states mass. It leaves out capture through excited or hydrogen-like states, other vibrations, Auger capture and light, so a real one can be far larger. The carrier is taken to be in its band, though many oxides trap holes by themselves. A host's atom between the sites, with an empty site beside it, has sometimes just swung aside by about 1 Å, with its bonds whole. A small v is a vacancy.", "notes_with_values_in_HSE06_unless_they_name_another_method": ["This host has a very soft polar vibration, so its values depend more than most on the cell and the lattice.", "In this host HSE06 traps a hole with no defect, about 0.23 eV from its band's edge, and an electron about 0.21 eV from its own. So a defect binds one only by as much as its level is deeper than that."], "band_gap_eV": {"HSE06": 3.42, "DD-r²SCAN": 3.47, "HISS": 4.16, "r²SCAN": 2.22}, "level_above_valence_band_eV": {"HSE06": 3.06, "DD-r²SCAN": 3.09, "HISS": 3.38}, "distance_between_the_minima_u½Å": {"HSE06": 3.02, "DD-r²SCAN": 2.26, "HISS": 1.42}, "longest_move_of_an_atom_Å": {"HSE06": 0.13, "DD-r²SCAN": 0.09, "HISS": 0.12}, "part_of_each_relaxation_energy_from_ions_beyond_the_cell_eV": 0.26, "states": [{"charge": -1, "net_spin_μB": 0, "structure_in_HSE06": "One Ir lies on a 6-fold site of Ti, with 6 O at 2.01 to 2.04 Å.", "relaxation_energy_eV": {"HSE06": 0.87, "DD-r²SCAN": 0.77, "HISS": 1.08}, "phonon_energy_meV": {"HSE06": 26, "DD-r²SCAN": 30, "HISS": 61}, "Huang_Rhys_factor": {"HSE06": 27.0, "DD-r²SCAN": 20.0, "HISS": 16.0}}, {"charge": -2, "net_spin_μB": 1, "structure_in_HSE06": "One Ir lies on a 6-fold site of Ti, with 6 O at 1.99 to 2.04 Å.", "relaxation_is_a_rough_one_from_an_extended_curve_in": "HSE06, DD-r²SCAN and HISS", "relaxation_energy_eV": {"HSE06": 0.74, "DD-r²SCAN": 0.58, "HISS": 1.03}, "phonon_energy_meV": {"HSE06": 23, "DD-r²SCAN": 26, "HISS": 57}, "Huang_Rhys_factor": {"HSE06": 24.0, "DD-r²SCAN": 16.0, "HISS": 16.0}}], "electron_capture": {"reaction": "Ir_Ti(-1) + e⁻ → Ir_Ti(-2)", "centre": "repulsive", "energy_released_eV": {"HSE06": 0.36, "DD-r²SCAN": 0.38, "HISS": 0.78}, "barrier_rests_on_an_extended_curve_in": "HSE06, DD-r²SCAN and HISS", "barrier_on_the_curves_eV": {"HSE06": 0.05, "DD-r²SCAN": 0.02, "HISS": 0.02}, "Marcus's_barrier_eV": {"HSE06": 0.06, "DD-r²SCAN": 0.03, "HISS": 0.02}, "absorbed_light_that_frees_the_carrier_eV": {"HSE06": 1.23, "DD-r²SCAN": 1.16, "HISS": 1.86}, "direct_multiphonon_cross_section_at_300_K_cm²": {"HSE06": 9.4e-16, "DD-r²SCAN": 2.1e-15, "HISS": 6.3e-16}, "its_range_among_the_hybrids_in_decades": 0.5, "in_HSE06": {"coupling_eV_per_u½Å": 0.019, "coupling_taken_at": "Ir_Ti(-2)", "Sommerfeld_factor_at_300_K": 0.88, "coefficient_at_300_K_cm³_per_s": 1.2e-08, "cross_section_cm²": {"150 K": 8.7e-16, "450 K": 9.8e-16}, "its_activation_energy_near_300_K_eV": 0.0}}, "hole_capture": {"reaction": "Ir_Ti(-2) + h⁺ → Ir_Ti(-1)", "centre": "attractive", "energy_released_eV": {"HSE06": 3.06, "DD-r²SCAN": 3.09, "HISS": 3.38}, "Marcus's_barrier_eV": {"HSE06": 1.59, "DD-r²SCAN": 2.14, "HISS": 1.27}, "emitted_light_eV": {"HSE06": 2.19, "DD-r²SCAN": 2.32, "HISS": 2.29}, "its_width_at_0_K_eV": {"HSE06": 0.46, "DD-r²SCAN": 0.47, "HISS": 0.62}, "doubts_on_the_cross_section": "In HSE06 the capture releases over three times its relaxation energy, where one vibration gives far too little, and other routes usually take over. The coupling along the line is very weak, as it is where symmetry forbids it, so other vibrations, or a band just past the edge, may carry the capture. An attractive centre often captures much faster through its hydrogen-like states.", "direct_multiphonon_cross_section_at_300_K_cm²": {"HSE06": "under 1e-24", "DD-r²SCAN": "under 1e-24", "HISS": "under 1e-24"}, "in_HSE06": {"coupling_eV_per_u½Å": 0.0002, "coupling_taken_at": "Ir_Ti(-2)", "Sommerfeld_factor_at_300_K": 1.6}}, "agreement_between_methods": {"the_level_lies": {"in the gap's upper half": "HSE06, DD-r²SCAN and HISS"}, "the_lower_barrier_on_the_curves_is": {"the electron's": "HSE06, DD-r²SCAN and HISS"}, "the_electron's_capture_is": {"not inverted": "HSE06, DD-r²SCAN and HISS"}, "the_hole's_capture_is": {"inverted": "HSE06, DD-r²SCAN and HISS"}, "range_of_λ_among_the_hybrids_as_percent_of_its_mean": 45}, "atoms_in_HSE06": {"orbital_that_takes_the_carrier": "By Löwdin's projections at x = 0.5 and one k-point, which can make like atoms differ, it has 54% on Ti1 (mostly d), 10% on Ti4 (mostly d) and 7% on Ti5 (mostly d), and 9% on the half of the atoms that is furthest from the defect.", "bonds_and_near_distances_that_change_most_Å_from_-1_to_-2": ["O7–Ti1 1.890 → 2.035", "O10–Ti6 2.062 → 1.922", "Ti6–O9 1.920 → 2.054", "Ti4–O8 1.930 → 2.048", "O2–Ti4 1.944 → 1.832", "Ti1–O2 1.896 → 2.004"], "columns": "atom | place at x = 0, in Å from the defect's middle | move to x = 1, in Å | moments at x = 0 and 1, in μB | Bader charges likewise", "nearest_atoms": ["Ir1 | 0.00 0.00 0.00 | -0.01 -0.01 -0.02 | 0.00 0.02 | 1.61 1.60", "O1 | -1.43 -1.42 0.00 | 0.00 -0.01 0.00 | 0.00 0.00 | -1.15 -1.15", "O2 | 1.42 1.43 -0.01 | -0.03 -0.03 -0.08 | 0.00 0.01 | -1.14 -1.14", "O3 | 0.93 -0.94 -1.55 | 0.00 -0.01 -0.01 | 0.00 0.00 | -1.14 -1.14", "O4 | 0.94 -0.94 1.54 | 0.00 0.00 -0.01 | 0.00 0.00 | -1.14 -1.15", "O5 | -0.94 0.94 -1.54 | -0.01 0.01 -0.01 | 0.00 0.00 | -1.14 -1.14", "O6 | -0.94 0.94 1.54 | 0.00 0.00 -0.01 | 0.00 0.00 | -1.14 -1.15", "Ti1 | 2.26 2.25 1.48 | 0.04 0.05 -0.02 | 0.00 0.70 | 2.44 2.16", "Ti2 | -2.27 -2.24 -1.50 | -0.03 -0.04 0.01 | 0.00 0.01 | 2.44 2.44", "O7 | 1.41 1.41 2.94 | -0.03 -0.03 0.08 | 0.00 0.01 | -1.23 -1.24", "Ti3 | -2.35 -2.32 1.44 | 0.05 0.02 0.01 | 0.00 0.01 | 2.44 2.44", "Ti4 | 2.32 2.35 -1.46 | -0.02 -0.04 0.07 | 0.00 0.07 | 2.44 2.39", "O8 | 3.19 3.19 -2.96 | 0.02 0.02 -0.03 | 0.00 0.00 | -1.23 -1.23", "Ti5 | 2.36 2.29 4.43 | -0.05 0.01 -0.08 | 0.00 0.06 | 2.45 2.42", "Ti6 | 4.62 4.67 5.89 | -0.08 -0.10 0.00 | 0.00 0.00 | 2.45 2.45", "Ti7 | 2.31 2.34 7.38 | -0.06 -0.08 -0.04 | 0.00 0.00 | 2.45 2.45", "O9 | 6.00 6.00 5.90 | 0.01 0.01 0.01 | 0.00 0.00 | -1.24 -1.23", "O10 | 3.19 3.19 5.90 | 0.01 0.01 0.02 | 0.00 0.00 | -1.23 -1.24", "Ti8 | 6.92 6.94 7.36 | -0.06 -0.09 0.00 | 0.00 0.00 | 2.45 2.44"]}, "curves_in_HSE06": {"columns": "x | Q in u½Å | the cell's energy in eV above its own minimum, of Ir_Ti(-1) | of Ir_Ti(-2). Brackets mark a point that the curve leaves out, as one charge's electrons are changing their state there or before it, and a dash one that wasn't obtained.", "points": ["-1.57 | -4.75 | 2.641 | –", "-1.22 | -3.68 | 1.438 | (1.703)", "-0.85 | -2.58 | 0.638 | (0.929)", "-0.46 | -1.39 | 0.167 | (0.471)", "0.00 | 0.00 | 0.000 | (0.276)", "0.25 | 0.76 | 0.042 | (0.221)", "0.50 | 1.51 | 0.163 | 0.120", "0.75 | 2.27 | 0.354 | 0.033", "1.00 | 3.02 | 0.615 | 0.000", "1.52 | 4.60 | 1.407 | 0.181", "1.93 | 5.84 | 2.305 | 0.635", "2.33 | 7.05 | 3.502 | 1.436", "2.72 | 8.23 | 5.044 | 2.639"]}, "host_crystal": {"primitive_cell_Å": ["0.0000 0.0000 2.9532", "4.5962 0.0000 0.0000", "0.0000 4.5962 0.0000"], "supercell_matrix": [[3, 0, 2], [-3, 2, 0], [-3, 0, 2]], "nearest_image_Å": 12.8, "means_over_directions_in_r²SCAN": {"optical_permittivity": 7.0, "static_permittivity": 562.0, "mean_longitudinal_optical_phonon_meV": 95}, "masses_of_one_band_and_valley_in_HSE06": {"electron": {"density_of_states": 0.89, "harmonic_mean": 0.84}, "hole": {"density_of_states": 2.6, "harmonic_mean": 2.6}}}, "notes_on_the_results": {"notes_with_values_in_HSE06_unless_they_name_another_method": ["In r²SCAN a carrier spread over the cell on relaxing, so there are no values."]}, "run_times": ["HSE06 relaxation and search for lower electronic states in our DFT code, 3 runs (144 atoms): 36 to 41 s each on one H100.", "HSE06 in our DFT code: both charges' relaxations, the points of both curves, and the searches for lower electronic states (144 atoms): 184 s on one H100.", "HSE06 relaxation of the perfect supercell, and band edges in the primitive cell, in our DFT code (144 atoms): 18 s on one H200.", "HSE06 electron–phonon couplings with the band edges in our DFT code (144 atoms): 94 s on one H100.", "DD-r²SCAN in our DFT code: both charges' relaxations, the points of both curves, and the searches for lower electronic states (144 atoms): 230 s on one H100.", "DD-r²SCAN relaxation of the perfect supercell, and band edges in the primitive cell, in our DFT code (144 atoms): 15 s on one H100.", "HISS in our DFT code: both charges' relaxations, the points of both curves, and the searches for lower electronic states (144 atoms): 290 s on one H100.", "HISS relaxation of the perfect supercell, and band edges in the primitive cell, in our DFT code (144 atoms): 29 s on one H100.", "r²SCAN in our DFT code: both charges' relaxations, the points of both curves, and the searches for lower electronic states (144 atoms): 1,146 s on 32 vCPUs (AMD EPYC 9755).", "r²SCAN relaxation of the perfect supercell, and band edges in the primitive cell, in our DFT code (144 atoms): 21 s on 32 vCPUs (AMD EPYC 9755)."]}